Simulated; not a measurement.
{"formula": "Zr2Cu3Zn", "space_group": "P6_3/mmc", "property": "magnetic moments under pressure", "method": {"name": "r²SCAN, from cells of slightly less and more volume with the shape and atoms relaxed, at 0 K", "program": "dft", "known_error": "In our tests of r²SCAN on three strongly magnetic metals, the net moment's fall with pressure was within 12% of the measured one in two of them, but three times too small in YFe₂, and in 29 crystals whose d ln m/d ln V was 1 or more, another meta-GGA found no magnetic order in half, and typically differed by a factor of two in the rest."}, "notes": ["The remaining notes are on the crystal's structure and ground state.", "r²SCAN can give a metal moments that are too large, or that the real one lacks, and can choose the wrong order."], "structure": {"cell": {"a": 5.122, "c": 8.145}, "sites": [["Zr", "4f", "1/3", "2/3", 0.0562], ["Cu", "6h", 0.831, 0.662, 0.25], ["Zn", "2a", 0, 0, 0]], "relaxed_in": "r²SCAN", "starting_structure": "a calculated one from the Alexandria database"}, "values": {"log_moment_slope_with_log_volume": 3.0, "hydrostatic_bulk_modulus_GPa": 119}, "ground_state": {"method": "r²SCAN", "program": "dft", "energy_above_hull_meV_per_atom": 55, "magnetic_order": "ferromagnetic"}, "notes_on_the_results": {"notes": ["With 2% less and more volume (steps of 0.02 in ln V), and the shape and atoms relaxed, in the same magnetic order, the pressure changes by +2.49 and −2.28 GPa, which is a bulk modulus of 119 GPa. Each 1% of volume changes a by 0.31% and c by 0.37%.", "The integral of the spin density's size, which is 0.36 μB per atom, changes by −6.01% when squeezed and by +6.01% when stretched, so d ln m/d ln V is 3.00. The net moment changes by −0.126 and +0.130 μB per formula unit."]}, "run_times": {"this_property": ["r²SCAN relaxation in a fixed cell, 5 runs (12 atoms, 600 k-points, spin-polarised): from 12 s (2 steps) to 15 s (3 steps) on 16 vCPUs (AMD EPYC), summing to 69 s."]}}